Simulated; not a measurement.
{"formula": "MnGa2TeS3", "space_group": "P1", "property": "magnetic ordering temperature, exchange couplings and magnons", "method": {"name": "r²SCAN fit to collinear orders' energies, with a classical Monte Carlo", "program": "The DFT code and UppASD 6.0.2", "known_error": "On insulators in our tests, it came within a quarter of the measured ordering temperature for 8 of 17, and was mostly too high."}, "notes": ["The couplings are from the energies of collinear orders, with the relaxed crystal held. 26 runs were made, in cells of up to 28 atoms. The k-meshes have 16 to 32 points.", "The magnons are from linear spin-wave theory without anisotropy.", "The Curie–Weiss temperature is much rougher than an ordering temperature, and can have the wrong sign where couplings compete.", "A coupling's neighbours are the number of such pairs that an atom of its first site has, on average.", "With the same couplings, quantum spins S would have mean-field and Curie–Weiss temperatures (S + 1)/S times as large as these classical ones.", "For Cr, Mn, Fe and Ni, r²SCAN's couplings are about 1.2 to 2.2 times too strong (judging by Alaei et al., arXiv:2504.15764). Classical spins order too low, which partly hides that in the temperature.", "The values leave out spin–orbit coupling.", "The remaining notes are on the crystal's structure and ground state.", "r²SCAN can choose the wrong magnetic order, or give one to a crystal that really has none."], "caution": "Some of these results are doubtful; see the notes after them.", "values": {"neel_temperature_K": 21, "mean_field_temperature_K": 28, "curie_weiss_temperature_K": -42, "model_keeps_the_order": true, "magnon_bandwidth_meV": 3.6, "fastest_magnon_speed_km_per_s": 2.8, "slowest_magnon_speed_km_per_s": 1.0, "mean_spins_with_what_they_induce_μB": {"Mn": 5.0}, "chief_couplings": [{"pair": "Mn–Mn", "distance_Å": 5.56, "neighbours": 2, "spins": "opposed", "J_meV": -0.39}, {"pair": "Mn–Mn", "distance_Å": 5.76, "neighbours": 2, "spins": "parallel", "J_meV": -0.4}, {"pair": "Mn–Mn", "distance_Å": 6.64, "neighbours": 2, "spins": "opposed", "J_meV": -1.22}, {"pair": "Mn–Mn", "distance_Å": 6.76, "neighbours": 4, "spins": "half opposed", "J_meV": -0.43}, {"pair": "Mn–Mn", "distance_Å": 7.88, "neighbours": 2, "spins": "opposed", "J_meV": -1.14}, {"pair": "Mn–Mn", "distance_Å": 8.12, "neighbours": 2, "spins": "opposed", "J_meV": -1.37}]}, "structure": {"cell": {"a": 5.557, "b": 5.757, "c": 6.502, "alpha": 113.34, "beta": 113.66, "gamma": 91.7}, "sites": [["Mn", "1a", 0, 0, 0], ["Ga", "1a", 0.2016, 0.734, 0.4651], ["Ga", "1a", 0.4599, 0.5117, 0.9772], ["Te", "1a", 0.5934, 0.1371, 0.6883], ["S", "1a", 0.1025, 0.6267, 0.7305], ["S", "1a", 0.3428, 0.4016, 0.2333], ["S", "1a", 0.8368, 0.8504, 0.23]], "relaxed_in": "r²SCAN", "starting_structure": "a calculated one from the Open Quantum Materials Database"}, "ground_state": {"method": "r²SCAN", "program": "dft", "energy_above_hull_meV_per_atom": 34, "magnetic_order": "antiferromagnetic"}, "notes_on_the_results": {"notes": ["They are fitted to E = −Σ J e·e over pairs of unit vectors, so a positive J favours parallel spins. There are 8 couplings, out to 8.1 Å, which take in those of longer bonds. Of the couplings, 1 is too small to tell from none, and taken as none. The fit misses the energies by 0.24 meV per spin, where those energies span 9.2 meV per spin. So large a misfit could hide weak couplings that matter, so the results are rough.", "All of one atom's couplings add up to: Mn +7.24 meV. In such a sum each counts as positive where it favours this order. In the model, parallel spins lie 9.0 meV per spin above this order, with the structure held.", "In the model this order is stable against every small turn, so no spiral, canting or other order lies lower.", "The remaining notes are on the crystal's structure and ground state.", "Without a U, the gap in r²SCAN of a compound with moments on an open d shell can be several times too narrow."]}, "run_times": {"this_property": ["r²SCAN single point, 26 runs (spin-polarised): from 8 s (14 atoms, 32 k-points) to 33 s (28 atoms, 3×3×3 k-mesh) on 16 vCPUs (AMD EPYC), summing to 7.5 min.", "UppASD, classical Heisenberg Monte Carlo temperature scan with the model's ground state and spin waves (2 spins and 14 couplings per cell, supercells of some thousands of spins): 16 s on 16 vCPUs (Intel Xeon).", "Together these used 2.1 vCPU-hours."]}}